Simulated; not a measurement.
{"formula": "Sb2S3", "space_group": "P-1", "property": "surface energy and band edges", "of": {"face": "(0 1 1)", "termination": "Sb, with S (out of SbS2) at 0.36 Å, S at 1.49 Å, SbS (out of SbS2) at 2.12 Å and Sb at 3.12 Å beneath it as cut"}, "method": {"name": "r²SCAN+rVV10 on a slab", "program": "dft"}, "notes": ["The cut isn't flat, but goes round some atoms.", "The cut breaks 2.2 Sb–S (2.48 Å) bonds per nm², besides 2.2 Sb–S (3.29 Å) contacts, for the two new faces together.", "The slab is bare and stoichiometric. A learned potential (PET-OMat) chose its cut and starting positions, from which r²SCAN+rVV10 relaxed it, with its middle held.", "The values leave out spin–orbit coupling.", "The remaining notes are on the crystal's structure and ground state.", "The gap in r²SCAN+rVV10 is typically 20 to 30% too narrow, by our tests."], "caution": "Some of these results are doubtful; see the notes after them.", "structure": {"cell": {"a": 6.211, "b": 8.804, "c": 10.501, "alpha": 100.19, "beta": 97.85, "gamma": 89.09}, "sites": [["Sb", "2i", 0.0624, 0.1378, 0.1507], ["Sb", "2i", 0.1632, 0.8184, 0.3454], ["Sb", "2i", 0.42, 0.6965, 0.6632], ["Sb", "2i", 0.3882, 0.3664, 0.8343], ["S", "2i", 0.0593, 0.0904, 0.3766], ["S", "2i", 0.0383, 0.27, 0.8752], ["S", "2i", 0.2321, 0.394, 0.2366], ["S", "2i", 0.2777, 0.4308, 0.6141], ["S", "2i", 0.3106, 0.7678, 0.8841], ["S", "2i", 0.4879, 0.892, 0.2608]], "relaxed_in": "r²SCAN+rVV10", "starting_structure": "a guess, made by putting other elements into another crystal's structure, and relaxing or resizing it with learned potentials", "slab": {"atoms": 60, "thickness_A": 18.3, "surface_cell": {"a": 6.21, "b": 14.85, "gamma": 83.9}}}, "values": {"surface_energy_J_per_m2": null, "ionisation_energy_eV": null, "electron_affinity_eV": null}, "ground_state": {"method": "r²SCAN+rVV10", "program": "dft", "energy_above_hull_meV_per_atom": 39, "magnetic_order": "none"}, "notes_on_the_results": {"notes": ["More than 3.5 Å below the face, neighbouring atoms move 0.5 Å against each other as the slab relaxes, so it may no longer be a piece of this crystal. So its figures are unreliable, and none is given as a value.", "The remaining notes are on the crystal's structure and ground state.", "The crystal lies 39 meV per atom above another structure of this formula, one from the Materials Project in space group Pnma, whose strongest bonds, judged by their lengths, form chains."], "on_the_method": {"known_error": "None applies, since it gives no value."}}, "run_times": {"this_property": ["The learned potential PET-OMat, first guess at the structure, which DFT may not use (20 atoms): 14 s on 4 vCPUs (AMD EPYC).", "The learned potential PET-OMat, screening and relaxations of candidate slabs, 3 runs (at most 128 atoms): from 92 s (1 face) to 11 min (16 faces) on 16 vCPUs (AMD EPYC), summing to 15 min.", "r²SCAN+rVV10 relaxation in a fixed cell, 8 runs (6 k-points, cell with vacuum): from 13 s (20 atoms, 4 steps) to 88 s (60 atoms, 9 steps) on 16 vCPUs (AMD EPYC), summing to 4.5 min.", "r²SCAN+rVV10 single point, 12 runs: from 6 s (20 atoms, 24 k-points) to 29 s (60 atoms, 8 k-points, cell with vacuum) on 16 vCPUs (AMD EPYC), summing to 3.1 min.", "r²SCAN+rVV10 single point, 2 runs (20 atoms, 4 k-points, cell with vacuum): 12 to 13 s each on 4 vCPUs (AMD EPYC).", "r²SCAN+rVV10 single point with band energies, 5 runs: from 8 s (20 atoms, 24 k-points, bands at 1 k-point) to 73 s (60 atoms, 8 k-points, bands at 17 k-points, cell with vacuum) on 16 vCPUs (AMD EPYC), summing to 3.8 min.", "r²SCAN+rVV10 single point with band energies (20 atoms, 12 k-points, bands at 1 k-point): 11 s on 4 vCPUs (AMD EPYC).", "HSE06 single point with band energies (20 atoms, 24 k-points, bands at 4 k-points): 29 s on 32 vCPUs (AMD EPYC).", "HSE06 single point, 3 runs (4 k-points, cell with vacuum): from 14 s (20 atoms) to 69 s (40 atoms) on 16 vCPUs (AMD EPYC), summing to 1.7 min.", "Together these used 7.7 vCPU-hours.", "These runs were for 4 cuts of its faces together."]}}